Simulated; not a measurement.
{"pair": "Ni–Cs", "atomic_numbers": [28, 55], "series": ["Short-range repulsion between Ni and another atom", "Short-range repulsion between Cs and another atom"], "about": "The energy of two neutral atoms as they're pushed together, over that of the separate atoms in the same method. It sets how an ion scatters and slows in plasma etching, sputtering and implantation. Each value is that of the lowest electronic state found with the nuclei at rest. A real collision can be too fast to stay in that state, and can eject electrons, and in a solid the neighbours change the last few eV.", "method": "All-electron calculations in PySCF, spin-unrestricted, with scalar relativity (spin-free X2C), Gaussian nuclei, density fitting and no spin–orbit coupling. The basis is Dyall's uncontracted all-electron triple-zeta one, to which we added even-tempered diffuse functions, and d and f functions in its gaps. It has no counterpoise correction. Of the functionals, r²SCAN is the main one, and only ωB97M-V has a term for dispersion.", "search": "At each distance r²SCAN searched the spins and the numbers of filled σ, π, δ and φ orbitals, in the like double-zeta basis, with real orbitals and the symmetry C2v. It moved one electron at a time, tried the neighbouring distances' configurations and orbitals, and tried opposite spins on the two atoms. The other methods ranked up to twelve of its configurations within 2 eV of its lowest, in that basis. Its own lowest few and each of theirs were then run in the triple-zeta basis, where each method gives its lowest. They all start from r²SCAN's orbitals, so they can miss a state that it puts higher or lacks, as where Hartree–Fock would part the two spins further, or slide into another of the same symmetry. No solution's stability was tested, so one may be a saddle point, and too high. For each free atom, up to eight within 2 eV were run in every method. A d-block atom was also run from every high-spin filling of its s and d orbitals, and of their hybrids. Under about 100 eV, Hartree–Fock then made a like search of its own for the pair, and gives the lower of its two results. MP2 and CCSD(T) weren't run on that search's states.", "correlated_methods": "CCSD(T) is unrestricted MP2 in the triple-zeta basis, plus the difference between CCSD(T) and MP2 in the double-zeta one, without its highest empty orbitals. For the pair it's the lowest over the configurations that are lowest in r²SCAN, ωB97M-V or MP2. A run with an amplitude over 0.6 has broken down, and isn't counted, for the pair or for an atom. CCSD(T) also needs the same Hartree–Fock determinant in both bases. So under 100 eV it isn't given where a jump in the difference between their MP2 correlation energies suggests otherwise, as at about 0.2% of points. MP2 and CCSD(T) correlate the outer 19 of the 83 electrons, and are given only at distances where a gap still lies between those and the rest. In MP2 tests of four heavy pairs that freeze shallow shells, that raised the repulsion by up to 4% at 20 to 110 eV, and by up to 16% at a few eV.", "formulas": "ZBL, Kr–C and Molière aren't calculations of this pair. They're the general screened Coulomb formulas that simulators of sputtering and implantation use, with the last two on Firsov's screening length, as in SDTrimSP's manual (Mutzke et al., report IPP 2019-02).", "numerical_checks": "A sample of 89 pairs was searched again, about twice as widely. Atoms with open d shells are the hardest to search, and there is one such atom in 39 of those pairs, and two in 14. Of the sample's 1845 distances, the second search was over 0.05 eV lower at 5 (at worst by 0.08 eV, for Mg–La at 2.2 Å, or 4% of its energy of 2.11 eV), and the first at 4 (at worst by 0.12 eV, for Br–Zr at 2 Å, or 7.1% of its energy of -1.67 eV). At 24 test geometries of 12 pairs, a much finer grid, exact integrals on the same density, and dropping fewer nearly dependent functions each moved r²SCAN's repulsion by at most 0.004 eV, and at most 0.7%.", "lab_check": "This sort of pair hasn't been checked against measurements, which we have only for pairs of noble gases. Pairs of noble gases missed our check against 26 curves of 14 pairs, which were fitted to the scattering of fast beams between 1954 and 1974, and mostly come from one review (Leonas, Sov. Phys. Usp. 15, 266 (1973)). At the middles of those curves, from 0.4 to 78 eV, r²SCAN's closest approach is off by a mean 5.4% (the mark was 5%, the signed mean is +3.7% and the worst 13%), CCSD(T)'s by 5.4% and the ZBL formula's by 9.7%. In its changes between pairs, of a mean 0.61 Å, r²SCAN is off by 21% (the mark was a third), with the right sign in 219 of the 222 over 0.1 Å.", "doubts": ["Some of these results are doubtful; see the notes after them."], "free_atoms_in_r²SCAN": {"Ni": {"spin": 2, "highest_filled_level_eV": -5.01}, "Cs": {"spin": 1, "highest_filled_level_eV": -2.32}}, "energies_eV": [{"distance_Å": 0.3, "r²SCAN": 9306.1, "LDA": 9281.4, "PBE0": 9300.7, "ωB97M-V": 9306.1, "Hartree–Fock": 9321.0, "ZBL": 9614.3, "Kr–C": 9186.7, "Molière": 9707.9}, {"distance_Å": 0.35, "r²SCAN": 6250.6, "LDA": 6229.3, "PBE0": 6246.6, "ωB97M-V": 6251.7, "Hartree–Fock": 6266.4, "ZBL": 6453.8, "Kr–C": 6163.8, "Molière": 6808.1}, {"distance_Å": 0.4, "r²SCAN": 4389.5, "LDA": 4372.4, "PBE0": 4387.3, "ωB97M-V": 4391.4, "Hartree–Fock": 4405.8, "ZBL": 4483.1, "Kr–C": 4269.4, "Molière": 4924.9}, {"distance_Å": 0.45, "r²SCAN": 3106.4, "LDA": 3092.8, "PBE0": 3104.3, "ωB97M-V": 3108.1, "Hartree–Fock": 3117.6, "MP2": 3114.1, "CCSD(T)": 3114.1, "ZBL": 3200.8, "Kr–C": 3034.1, "Molière": 3642.2}, {"distance_Å": 0.5, "r²SCAN": 2214.7, "LDA": 2204.4, "PBE0": 2213.5, "ωB97M-V": 2216.8, "Hartree–Fock": 2224.2, "MP2": 2221.2, "CCSD(T)": 2221.1, "ZBL": 2336.9, "Kr–C": 2202.6, "Molière": 2737.9}, {"distance_Å": 0.6, "r²SCAN": 1207.4, "LDA": 1199.7, "PBE0": 1207.0, "ωB97M-V": 1209.6, "Hartree–Fock": 1217.2, "MP2": 1213.7, "CCSD(T)": 1213.8, "ZBL": 1312.4, "Kr–C": 1221.8, "Molière": 1601.2}, {"distance_Å": 0.7, "r²SCAN": 709.1, "LDA": 702.8, "PBE0": 709.2, "ωB97M-V": 711.3, "Hartree–Fock": 720.2, "MP2": 715.3, "CCSD(T)": 716.0, "ZBL": 776.7, "Kr–C": 714.5, "Molière": 966.5}, {"distance_Å": 0.8, "r²SCAN": 424.7, "LDA": 419.6, "PBE0": 425.1, "ωB97M-V": 426.8, "Hartree–Fock": 435.1, "MP2": 429.6, "CCSD(T)": 430.7, "ZBL": 478.0, "Kr–C": 434.3, "Molière": 596.3}, {"distance_Å": 0.9, "r²SCAN": 254.0, "LDA": 249.9, "PBE0": 254.6, "ωB97M-V": 255.9, "Hartree–Fock": 263.4, "MP2": 256.9, "CCSD(T)": 258.3, "ZBL": 303.2, "Kr–C": 271.7, "Molière": 373.9}, {"distance_Å": 1.0, "r²SCAN": 153.4, "LDA": 150.0, "PBE0": 154.0, "ωB97M-V": 155.0, "Hartree–Fock": 161.7, "MP2": 154.9, "CCSD(T)": 156.3, "ZBL": 197.3, "Kr–C": 173.7, "Molière": 237.4}, {"distance_Å": 1.1, "r²SCAN": 94.09, "LDA": 91.23, "PBE0": 94.7, "ωB97M-V": 95.5, "Hartree–Fock": 101.6, "MP2": 94.84, "CCSD(T)": 96.18, "ZBL": 131.2, "Kr–C": 112.9, "Molière": 152.3}, {"distance_Å": 1.2, "r²SCAN": 58.46, "LDA": 55.97, "PBE0": 59.05, "ωB97M-V": 59.7, "Hartree–Fock": 65.49, "MP2": 58.59, "CCSD(T)": 60.05, "ZBL": 88.9, "Kr–C": 74.28, "Molière": 98.51}, {"distance_Å": 1.3, "r²SCAN": 36.43, "LDA": 34.19, "PBE0": 37.0, "ωB97M-V": 37.54, "Hartree–Fock": 43.32, "MP2": 36.06, "CCSD(T)": 37.71, "ZBL": 61.33, "Kr–C": 49.36, "Molière": 64.16}, {"distance_Å": 1.4, "r²SCAN": 22.45, "LDA": 20.4, "PBE0": 23.03, "ωB97M-V": 23.49, "Hartree–Fock": 29.34, "MP2": 21.68, "CCSD(T)": 23.54, "ZBL": 42.99, "Kr–C": 33.05, "Molière": 42.04}, {"distance_Å": 1.5, "r²SCAN": 13.48, "LDA": 11.57, "PBE0": 14.07, "ωB97M-V": 14.46, "Hartree–Fock": 20.41, "MP2": 12.36, "CCSD(T)": 14.43, "ZBL": 30.58, "Kr–C": 22.28, "Molière": 27.69}, {"distance_Å": 1.6, "r²SCAN": 7.732, "LDA": 5.927, "PBE0": 8.329, "ωB97M-V": 8.664, "Hartree–Fock": 14.71, "MP2": 6.336, "CCSD(T)": 8.569, "ZBL": 22.05, "Kr–C": 15.09, "Molière": 18.31}, {"distance_Å": 1.8, "r²SCAN": 1.869, "LDA": 0.223, "PBE0": 2.484, "ωB97M-V": 2.737, "Hartree–Fock": 8.877, "MP2": 0.156, "CCSD(T)": 2.567, "ZBL": 11.87, "Kr–C": 7.018, "Molière": 8.105}, {"distance_Å": 2.0, "r²SCAN": -0.183, "LDA": -1.727, "PBE0": 0.433, "ωB97M-V": 0.628, "Hartree–Fock": 5.606, "MP2": 1.422, "CCSD(T)": 1.0, "ZBL": 6.649, "Kr–C": 3.307, "Molière": 3.632}, {"distance_Å": 2.2, "r²SCAN": -0.707, "LDA": -2.171, "PBE0": -0.114, "ωB97M-V": 0.03, "Hartree–Fock": 3.885, "MP2": -0.023, "CCSD(T)": 0.088, "ZBL": 3.841, "Kr–C": 1.575, "Molière": 1.644}], "closest_approach": {"about": "The turning point of a head-on collision with that energy in the centre-of-mass frame, by interpolating each method's energies.", "values": [{"energy_eV": 1, "distance_Å": {"r²SCAN": 1.859, "LDA": 1.756, "PBE0": 1.916, "ωB97M-V": 1.945, "MP2": 2.058, "CCSD(T)": 2.0, "ZBL": 2.727, "Kr–C": 2.324, "Molière": 2.327}, "formulas'_errors_in_%_of_r²SCAN's_distance": {"ZBL": 46.7, "Kr–C": 25.0, "Molière": 25.2}, "of_the_methods_but_Hartree–Fock": {"spread_in_%_of_r²SCAN's_distance": 16.3, "against_ZBL": "all stop the atoms closer together"}}, {"energy_eV": 3, "distance_Å": {"r²SCAN": 1.742, "LDA": 1.678, "PBE0": 1.772, "ωB97M-V": 1.785, "MP2": 1.647, "CCSD(T)": 1.772, "ZBL": 2.293, "Kr–C": 2.026, "Molière": 2.048}, "formulas'_errors_in_%_of_r²SCAN's_distance": {"ZBL": 31.7, "Kr–C": 16.3, "Molière": 17.6}, "of_the_methods_but_Hartree–Fock": {"spread_in_%_of_r²SCAN's_distance": 7.9, "against_ZBL": "all stop the atoms closer together"}}, {"energy_eV": 10, "distance_Å": {"r²SCAN": 1.555, "LDA": 1.524, "PBE0": 1.566, "ωB97M-V": 1.573, "Hartree–Fock": 1.75, "MP2": 1.536, "CCSD(T)": 1.572, "ZBL": 1.858, "Kr–C": 1.707, "Molière": 1.748}, "formulas'_errors_in_%_of_r²SCAN's_distance": {"ZBL": 19.5, "Kr–C": 9.8, "Molière": 12.4}, "of_the_methods_but_Hartree–Fock": {"spread_in_%_of_r²SCAN's_distance": 3.2, "against_ZBL": "all stop the atoms closer together"}}, {"energy_eV": 30, "distance_Å": {"r²SCAN": 1.341, "LDA": 1.326, "PBE0": 1.345, "ωB97M-V": 1.348, "Hartree–Fock": 1.394, "MP2": 1.337, "CCSD(T)": 1.349, "ZBL": 1.506, "Kr–C": 1.424, "Molière": 1.481}, "formulas'_errors_in_%_of_r²SCAN's_distance": {"ZBL": 12.3, "Kr–C": 6.3, "Molière": 10.5}, "of_the_methods_but_Hartree–Fock": {"spread_in_%_of_r²SCAN's_distance": 1.7, "against_ZBL": "all stop the atoms closer together"}}, {"energy_eV": 100, "distance_Å": {"r²SCAN": 1.087, "LDA": 1.081, "PBE0": 1.089, "ωB97M-V": 1.09, "Hartree–Fock": 1.103, "MP2": 1.089, "CCSD(T)": 1.092, "ZBL": 1.169, "Kr–C": 1.129, "Molière": 1.197}, "formulas'_errors_in_%_of_r²SCAN's_distance": {"ZBL": 7.5, "Kr–C": 3.8, "Molière": 10.0}, "of_the_methods_but_Hartree–Fock": {"spread_in_%_of_r²SCAN's_distance": 1.0, "against_ZBL": "all stop the atoms closer together"}}, {"energy_eV": 300, "distance_Å": {"r²SCAN": 0.867, "LDA": 0.865, "PBE0": 0.868, "ωB97M-V": 0.869, "Hartree–Fock": 0.874, "MP2": 0.87, "CCSD(T)": 0.871, "ZBL": 0.902, "Kr–C": 0.878, "Molière": 0.948}, "formulas'_errors_in_%_of_r²SCAN's_distance": {"ZBL": 4.0, "Kr–C": 1.3, "Molière": 9.3}, "of_the_methods_but_Hartree–Fock": {"spread_in_%_of_r²SCAN's_distance": 0.7, "against_ZBL": "all stop the atoms closer together"}}, {"energy_eV": 1000, "distance_Å": {"r²SCAN": 0.634, "LDA": 0.633, "PBE0": 0.634, "ωB97M-V": 0.635, "Hartree–Fock": 0.636, "MP2": 0.636, "CCSD(T)": 0.636, "ZBL": 0.651, "Kr–C": 0.636, "Molière": 0.693}, "formulas'_errors_in_%_of_r²SCAN's_distance": {"ZBL": 2.6, "Kr–C": 0.3, "Molière": 9.3}, "of_the_methods_but_Hartree–Fock": {"spread_in_%_of_r²SCAN's_distance": 0.4, "against_ZBL": "all stop the atoms closer together"}}, {"energy_eV": 3000, "distance_Å": {"r²SCAN": 0.4551, "LDA": 0.4545, "PBE0": 0.455, "ωB97M-V": 0.4552, "Hartree–Fock": 0.4556, "MP2": 0.4553, "CCSD(T)": 0.4553, "ZBL": 0.46, "Kr–C": 0.4517, "Molière": 0.4837}, "formulas'_errors_in_%_of_r²SCAN's_distance": {"ZBL": 1.1, "Kr–C": -0.7, "Molière": 6.3}, "of_the_methods_but_Hartree–Fock": {"spread_in_%_of_r²SCAN's_distance": 0.2, "against_ZBL": "all stop the atoms closer together"}}]}, "momentum_transfer_cross_section": {"about": "The classical scattering integral of 1 − cos θ over the impact area, at that energy in the centre-of-mass frame, by our own quadrature. A calculated curve counts only where it's positive, so the pair's attraction is left out. The nuclear stopping is the energy that the moving atom loses to one at rest, integrated over the impact area, and so is that area times half its loss in a head-on collision. It's for the elements' mean masses, and leaves out electronic stopping.", "values": [{"energy_eV": 100, "area_Å²": {"r²SCAN": 4.25, "LDA": 4.2, "PBE0": 4.26, "ωB97M-V": 4.27, "MP2": 4.28, "CCSD(T)": 4.28, "ZBL": 5.0, "Kr–C": 4.62, "Molière": 5.12}, "formulas'_errors_in_%_of_r²SCAN's_area": {"ZBL": 17.6, "Kr–C": 8.6, "Molière": 20.3}, "nuclear_stopping": {"Ni on Cs": {"energy_in_the_laboratory_eV": 144, "eV_Å²": {"r²SCAN": 260.0, "ZBL": 306.0}}, "Cs on Ni": {"energy_in_the_laboratory_eV": 326, "eV_Å²": {"r²SCAN": 590.0, "ZBL": 693.0}}}}, {"energy_eV": 300, "area_Å²": {"r²SCAN": 2.76, "LDA": 2.75, "PBE0": 2.77, "ωB97M-V": 2.77, "MP2": 2.78, "CCSD(T)": 2.78, "ZBL": 3.05, "Kr–C": 2.88, "Molière": 3.31}, "formulas'_errors_in_%_of_r²SCAN's_area": {"ZBL": 10.3, "Kr–C": 4.3, "Molière": 19.9}, "nuclear_stopping": {"Ni on Cs": {"energy_in_the_laboratory_eV": 432, "eV_Å²": {"r²SCAN": 508.0, "ZBL": 560.0}}, "Cs on Ni": {"energy_in_the_laboratory_eV": 979, "eV_Å²": {"r²SCAN": 1150.0, "ZBL": 1270.0}}}}, {"energy_eV": 1000, "area_Å²": {"r²SCAN": 1.56, "LDA": 1.56, "PBE0": 1.56, "ωB97M-V": 1.57, "MP2": 1.57, "CCSD(T)": 1.57, "ZBL": 1.65, "Kr–C": 1.57, "Molière": 1.86}, "formulas'_errors_in_%_of_r²SCAN's_area": {"ZBL": 5.1, "Kr–C": 0.4, "Molière": 18.9}, "nuclear_stopping": {"Ni on Cs": {"energy_in_the_laboratory_eV": 1442, "eV_Å²": {"r²SCAN": 959.0, "ZBL": 1010.0}}, "Cs on Ni": {"energy_in_the_laboratory_eV": 3264, "eV_Å²": {"r²SCAN": 2170.0, "ZBL": 2280.0}}}}, {"energy_eV": 3000, "area_Å²": {"r²SCAN": 0.828, "LDA": 0.825, "PBE0": 0.827, "ωB97M-V": 0.828, "MP2": 0.83, "CCSD(T)": 0.83, "ZBL": 0.858, "Kr–C": 0.825, "Molière": 0.968}, "formulas'_errors_in_%_of_r²SCAN's_area": {"ZBL": 3.6, "Kr–C": -0.4, "Molière": 16.9}, "nuclear_stopping": {"Ni on Cs": {"energy_in_the_laboratory_eV": 4325, "eV_Å²": {"r²SCAN": 1520.0, "ZBL": 1580.0}}, "Cs on Ni": {"energy_in_the_laboratory_eV": 9793, "eV_Å²": {"r²SCAN": 3450.0, "ZBL": 3570.0}}}}]}, "electronic_states": {"about": "In r²SCAN. The screening is the energy as a share of the bare nuclei's repulsion. The spin is the excess of electrons with one spin over those with the other, or 2S. Where S² is well over S(S + 1), the determinant mixes several spin states, and its spin needn't be the true ground state's. Other methods' spins are given where their lowest configuration's differs. A dipole is positive if the second atom's end is. The next configuration's energy is over the lowest's, and is given only where one that was run lies within 1 eV. It has to differ in its numbers of σ, π, δ or φ electrons, or of doubly filled orbitals.", "values": [{"distance_Å": 0.3, "screening": 0.126, "electrons": "32 σ, 35 π, 12 δ, 4 φ", "spin": 1, "S²": 0.75, "highest_filled_level_eV": -3.75, "dipole_D": -1.06, "next_configuration_eV": 0.24, "starts_tried": 15}, {"distance_Å": 0.35, "screening": 0.0987, "electrons": "31 σ, 36 π, 12 δ, 4 φ", "spin": 1, "S²": 0.75, "highest_filled_level_eV": -4.42, "dipole_D": 0.8, "starts_tried": 19}, {"distance_Å": 0.4, "screening": 0.0792, "electrons": "32 σ, 36 π, 12 δ, 3 φ", "spin": 1, "S²": 0.75, "highest_filled_level_eV": -2.97, "dipole_D": -0.75, "starts_tried": 22}, {"distance_Å": 0.45, "screening": 0.063, "electrons": "32 σ, 36 π, 13 δ, 2 φ", "spin": 3, "S²": 3.76, "highest_filled_level_eV": -1.54, "dipole_D": -0.14, "next_configuration_eV": 0.51, "starts_tried": 24}, {"distance_Å": 0.5, "screening": 0.0499, "electrons": "33 σ, 36 π, 13 δ, 1 φ", "spin": 3, "S²": 3.76, "highest_filled_level_eV": -3.07, "dipole_D": -0.34, "next_configuration_eV": 0.96, "starts_tried": 26}, {"distance_Å": 0.6, "screening": 0.0327, "electrons": "34 σ, 36 π, 13 δ", "spin": 1, "S²": 0.75, "highest_filled_level_eV": -2.98, "dipole_D": -1.36, "next_configuration_eV": 0.6, "starts_tried": 18}, {"distance_Å": 0.7, "screening": 0.0224, "electrons": "34 σ, 37 π, 12 δ", "spin": 1, "S²": 0.75, "highest_filled_level_eV": -1.84, "dipole_D": 1.74, "next_configuration_eV": 0.08, "starts_tried": 20}, {"distance_Å": 0.8, "screening": 0.0153, "electrons": "35 σ, 36 π, 12 δ", "spin": 1, "S²": 0.76, "highest_filled_level_eV": -2.06, "dipole_D": 0.53, "next_configuration_eV": 0.85, "starts_tried": 9}, {"distance_Å": 0.9, "screening": 0.0103, "electrons": "35 σ, 36 π, 12 δ", "spin": 1, "S²": 0.76, "highest_filled_level_eV": -2.32, "dipole_D": 0.82, "starts_tried": 8}, {"distance_Å": 1.0, "screening": 0.00692, "electrons": "35 σ, 36 π, 12 δ", "spin": 1, "S²": 0.76, "highest_filled_level_eV": -2.57, "dipole_D": 1.9, "starts_tried": 8}, {"distance_Å": 1.1, "screening": 0.00467, "electrons": "35 σ, 36 π, 12 δ", "spin": 1, "S²": 0.75, "highest_filled_level_eV": -2.73, "dipole_D": 2.87, "starts_tried": 6}, {"distance_Å": 1.2, "screening": 0.00316, "electrons": "35 σ, 36 π, 12 δ", "spin": 1, "S²": 0.75, "highest_filled_level_eV": -2.81, "dipole_D": 3.58, "starts_tried": 6}, {"distance_Å": 1.3, "screening": 0.00214, "electrons": "35 σ, 36 π, 12 δ", "spin": 1, "S²": 0.75, "highest_filled_level_eV": -2.84, "dipole_D": 4.04, "starts_tried": 6}, {"distance_Å": 1.4, "screening": 0.00142, "electrons": "35 σ, 36 π, 12 δ", "spin": 1, "S²": 0.75, "highest_filled_level_eV": -2.86, "dipole_D": 4.38, "starts_tried": 6}, {"distance_Å": 1.5, "screening": 0.000912, "electrons": "35 σ, 36 π, 12 δ", "spin": 1, "S²": 0.75, "highest_filled_level_eV": -2.87, "dipole_D": 4.66, "starts_tried": 6}, {"distance_Å": 1.6, "screening": 0.000558, "electrons": "35 σ, 36 π, 12 δ", "spin": 1, "S²": 0.75, "highest_filled_level_eV": -2.88, "dipole_D": 4.91, "starts_tried": 6}, {"distance_Å": 1.8, "screening": 0.000152, "electrons": "35 σ, 36 π, 12 δ", "spin": 1, "S²": 0.76, "highest_filled_level_eV": -2.94, "dipole_D": 5.34, "starts_tried": 13}, {"distance_Å": 2.0, "screening": -1.65e-05, "electrons": "35 σ, 36 π, 12 δ", "spin": 1, "S²": 0.76, "highest_filled_level_eV": -3.05, "dipole_D": 5.7, "starts_tried": 13}, {"distance_Å": 2.2, "screening": -7.01e-05, "electrons": "35 σ, 36 π, 12 δ", "spin": 1, "S²": 0.76, "highest_filled_level_eV": -2.78, "dipole_D": 6.17, "next_configuration_eV": 0.43, "starts_tried": 14}]}, "convergence_with_the_basis": [{"distance_Å": 0.45, "r²SCAN_eV": {"double_zeta": 3164.7, "triple_zeta": 3106.4, "quadruple_zeta": 3094.3}, "triple_over_quadruple_in_%": 0.4}, {"distance_Å": 0.9, "r²SCAN_eV": {"double_zeta": 259.1, "triple_zeta": 254.0, "quadruple_zeta": 253.5}, "triple_over_quadruple_in_%": 0.2}, {"distance_Å": 1.3, "r²SCAN_eV": {"double_zeta": 37.52, "triple_zeta": 36.43, "quadruple_zeta": 36.21}, "triple_over_quadruple_in_%": 0.6}, {"distance_Å": 1.8, "r²SCAN_eV": {"double_zeta": 1.991, "triple_zeta": 1.869, "quadruple_zeta": 1.827}, "triple_over_quadruple_in_%": 2.3}], "against_VASP": {"about": "How close VASP's PAW files can come. These are other runs than those above: r²SCAN without spin and with Fermi smearing of 0.3 eV, for the pair and its atoms, so that both codes treat spin and occupations alike. The values are free energies. VASP had its PBE-made files, a cubic box of 11 Å and the stated cutoff. Its error is against PySCF with all electrons, and includes those of its frozen cores, its overlapping spheres, its cutoff and its box, and that of PySCF's basis. The box's reached 3.5% in tests with Cs, at 3 eV. VASP's error is given as a percentage only where the all-electron repulsion is over 3 eV. A null is a run that didn't converge or finish, as VASP's may not where its spheres overlap far.", "values": [{"distance_Å": 1.0, "all_electrons_eV": 153.2, "VASP_eV": {"Ni and Cs_sv at 400 eV": 173.8, "Ni_pv and Cs_sv at 400 eV": 212.3, "Ni_sv_GW and Cs_sv_GW at 900 eV": 199.3}, "error_in_%": {"Ni and Cs_sv at 400 eV": 13.5, "Ni_pv and Cs_sv at 400 eV": 38.6, "Ni_sv_GW and Cs_sv_GW at 900 eV": 30.1}}, {"distance_Å": 1.1, "all_electrons_eV": 93.92, "VASP_eV": {"Ni and Cs_sv at 400 eV": 115.6, "Ni_pv and Cs_sv at 400 eV": 133.1, "Ni_sv_GW and Cs_sv_GW at 900 eV": 132.5}, "error_in_%": {"Ni and Cs_sv at 400 eV": 23.1, "Ni_pv and Cs_sv at 400 eV": 41.7, "Ni_sv_GW and Cs_sv_GW at 900 eV": 41.0}}, {"distance_Å": 1.2, "all_electrons_eV": 58.34, "VASP_eV": {"Ni and Cs_sv at 400 eV": 75.6, "Ni_pv and Cs_sv at 400 eV": 82.28, "Ni_sv_GW and Cs_sv_GW at 900 eV": 87.29}, "error_in_%": {"Ni and Cs_sv at 400 eV": 29.6, "Ni_pv and Cs_sv at 400 eV": 41.0, "Ni_sv_GW and Cs_sv_GW at 900 eV": 49.6}}, {"distance_Å": 1.3, "all_electrons_eV": 36.32, "VASP_eV": {"Ni and Cs_sv at 400 eV": 48.27, "Ni_pv and Cs_sv at 400 eV": 50.02, "Ni_sv_GW and Cs_sv_GW at 900 eV": 55.56}, "error_in_%": {"Ni and Cs_sv at 400 eV": 32.9, "Ni_pv and Cs_sv at 400 eV": 37.7, "Ni_sv_GW and Cs_sv_GW at 900 eV": 52.9}}, {"distance_Å": 1.4, "all_electrons_eV": 22.37, "VASP_eV": {"Ni and Cs_sv at 400 eV": 30.02, "Ni_pv and Cs_sv at 400 eV": 29.9, "Ni_sv_GW and Cs_sv_GW at 900 eV": 33.53}, "error_in_%": {"Ni and Cs_sv at 400 eV": 34.2, "Ni_pv and Cs_sv at 400 eV": 33.7, "Ni_sv_GW and Cs_sv_GW at 900 eV": 49.9}}, {"distance_Å": 1.5, "all_electrons_eV": 13.4, "VASP_eV": {"Ni and Cs_sv at 400 eV": 18.17, "Ni_pv and Cs_sv at 400 eV": 17.59, "Ni_sv_GW and Cs_sv_GW at 900 eV": 19.15}, "error_in_%": {"Ni and Cs_sv at 400 eV": 35.6, "Ni_pv and Cs_sv at 400 eV": 31.3, "Ni_sv_GW and Cs_sv_GW at 900 eV": 42.9}}, {"distance_Å": 1.6, "all_electrons_eV": 7.649, "VASP_eV": {"Ni and Cs_sv at 400 eV": 10.66, "Ni_pv and Cs_sv at 400 eV": 10.15, "Ni_sv_GW and Cs_sv_GW at 900 eV": 10.42}, "error_in_%": {"Ni and Cs_sv at 400 eV": 39.3, "Ni_pv and Cs_sv at 400 eV": 32.7, "Ni_sv_GW and Cs_sv_GW at 900 eV": 36.2}}, {"distance_Å": 1.8, "all_electrons_eV": 1.769, "VASP_eV": {"Ni and Cs_sv at 400 eV": 3.093, "Ni_pv and Cs_sv at 400 eV": 2.901, "Ni_sv_GW and Cs_sv_GW at 900 eV": 2.471}}, {"distance_Å": 2.0, "all_electrons_eV": -0.34, "VASP_eV": {"Ni and Cs_sv at 400 eV": 0.303, "Ni_pv and Cs_sv at 400 eV": 0.236, "Ni_sv_GW and Cs_sv_GW at 900 eV": -0.118}}, {"distance_Å": 2.2, "all_electrons_eV": -1.021, "VASP_eV": {"Ni and Cs_sv at 400 eV": -0.685, "Ni_pv and Cs_sv at 400 eV": -0.712, "Ni_sv_GW and Cs_sv_GW at 900 eV": -0.915}}]}, "notes_on_the_results": {"doubts": ["The free Ni atom was run several times, for different pairs, and ended in determinants within 0.001 eV of each other, which differ in how its open shell is filled. Their highest filled levels run from -5.02 to -4.99 eV, so that level is unsure by 0.6%.", "At 0.5, 2, 2.2 Å a coupled-cluster amplitude is over 0.25, so one determinant describes the pair poorly, and MP2 and CCSD(T) are less sure there.", "At 1.5, 1.6, 1.8 Å MP2 is over 1.5 eV and over 10% from CCSD(T), so its second order isn't enough there."]}, "run_times": ["a free atom's levels in PySCF, in r²SCAN and then Hartree–Fock, to choose its frozen core, 2 runs (1 atoms): 6 to 14 s each on 16 vCPUs (AMD EPYC).", "all-electron runs of a free atom in PySCF: a search of its configurations in r²SCAN, and then LDA, PBE0, ωB97M-V, Hartree–Fock, MP2 and CCSD(T), 2 runs (1 atoms): 43 to 80 s each on 16 vCPUs (AMD EPYC).", "all-electron runs of the pair at each distance in PySCF: a search of its configurations in r²SCAN, and then LDA, PBE0, ωB97M-V, Hartree–Fock, MP2 and CCSD(T) (2 atoms): 3,961 s on 32 vCPUs (Intel Xeon).", "a search of the pair's configurations, in all-electron Hartree–Fock in PySCF (2 atoms): 2,118 s on 16 vCPUs (AMD EPYC).", "all-electron runs of a free atom in PySCF, from each high-spin filling of its s and d orbitals: r²SCAN, LDA, PBE0, ωB97M-V, Hartree–Fock, MP2 and CCSD(T) (1 atoms): 100 s on 16 vCPUs (AMD EPYC).", "all-electron r²SCAN single points without spin in PySCF, of the pair and its atoms (2 atoms): 168 s on 16 vCPUs (AMD EPYC)."]}